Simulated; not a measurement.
{"formula": "V2O4(OH)", "space_group": "C2/m", "property": "refractive index and optical absorption", "method": {"name": "r²SCAN+U by independent particles, moved to HSE06's gap, without excitons, local fields, phonons or spin–orbit coupling", "program": "dft", "known_error": "We have no test on magnets, and in our tests on 54 other crystals with direct gaps over 1.2 eV, it missed the refractive index measured below the gap by 3% on average."}, "notes": ["HSE06 can hold up moments and open a false gap in a compound that is really a metal, as many with one d electron or a mixed valence are.", "The onsets share the error of HSE06's gap. In our tests on seven magnetic oxides of Ti or V, HSE06's gap was 0.9 to 2.2 eV wider than the measured one.", "Coordinates of k are in the reciprocal axes of the conventional cell.", "The remaining notes are on the crystal's structure and ground state.", "r²SCAN+U can choose the wrong magnetic order, or give one to a crystal that really has none.", "A U can give moments to a compound with one d electron that really has none, as it does the metal SrVO₃, and VO₂, whose ions really pair."], "caution": "Some of these results are doubtful; see the notes after them.", "values": {"refractive_index_at_long_wavelengths": 2.19, "electronic_permittivity": 4.82, "refractive_index_at_589_nm": 2.6, "refractive_index_at_589_nm_by_polarisation": {"nearly perpendicular to the bc plane": 2.19, "at 10° from c": 2.26, "along b": 3.35}, "birefringence_at_long_wavelengths": 0.251, "birefringence_at_589_nm": 1.163, "abbe_number": null, "onset_of_direct_absorption_at_1_per_μm_eV": 1.83, "onset_above_band_gap_eV": 0.12, "onset_of_direct_absorption_at_10_per_μm_eV": 2.11, "direct_absorption_at_589_nm_per_μm": 9.7, "efficiency_of_an_ideal_solar_cell_0.5_μm_thick_by_direct_absorption_percent": 23.4}, "structure": {"cell": {"a": 10.189, "b": 3.574, "c": 10.361, "beta": 97.08}, "sites": [["V", "4i", 0.1469, 0, 0.0583], ["V", "4i", 0.1871, 0, 0.3851], ["O", "4i", 0.0213, 0, 0.8895], ["O", "4i", 0.0293, 0, 0.3662], ["O", "4i", 0.2335, 0, 0.23], ["O", "4i", 0.2682, 0, 0.5724], ["O", "4i", 0.3213, 0, 0.9668], ["H", "4i", 0.034, 0, 0.7969]], "relaxed_in": "r²SCAN+U (U = 1 eV on V)", "starting_structure": "a calculated one from the Alexandria database"}, "ground_state": {"method": "r²SCAN+U", "program": "dft", "energy_above_hull_meV_per_atom": 30, "magnetic_order": "ferromagnetic", "kind_of_order_is_decided_in_this_method": false}, "notes_on_the_results": {"notes": ["Every transition is moved up by 1.43 eV, which makes the least direct gap 1.73 eV, as in HSE06. That is also its band gap, to within 0.02 eV.", "The transition across r²SCAN+U's least direct gap, at the zone-boundary point k = (1, 0, 0), is forbidden or nearly so: its Kane energy 2|p|²/m is under 0.01 eV. No transition at that point up to 3.0 eV higher has a mean Kane energy of 1 eV.", "Some polarisation reaches 1 per μm at 1.75 eV, and at 2.92 eV all of them do, a spread of 1.17 eV. The first polarisation lies along b and the last at 18° from c, 90° apart.", "Up to 9 eV, the mean ε₂, smoothed by 0.1 eV, has 5 peaks, of which the lowest in energy and the most prominent are 2.1 at 2.2 eV, 5.2 at 5.8 eV, 5.2 at 6.3 eV and 5.2 at 7.0 eV.", "Light of 589 nm lies above the direct gap, so the index there is the real part of a complex one, which we haven't tested and which can change fast with the wavelength. The mean index doesn't rise from 656 nm to 486, where it is 2.42 and 2.14, so it has no Abbe number.", "The mean indices, the absorption, its onsets and the efficiency are from n and k averaged over the three principal polarisations, whose permittivities are the eigenvalues of the complex tensor. The electronic permittivity is the mean of those eigenvalues in the static limit, and so needn't be the mean index squared. At 589 nm the three polarisations have indices of 2.19, 2.26 and 3.35, and coefficients 4πk/λ of 0.24, 0.45 and 28 per μm. The onsets that are given for single polarisations are for linear ones, which needn't be these. Where the polarisations differ much, a real film or powder can be far from their mean, depending on its grains' size and orientation.", "Sunlight (AM1.5G) offers 22.2 mA/cm² above the band gap of 1.71 eV, of which a film 500 nm thick on a mirror, with no reflection at its front, absorbs 18.1. With only the radiative loss of a perfect absorber with that gap, a film's efficiency would be 23.4%. That is as uncertain as the absorption near the edge.", "The shift exceeds the gap that it corrects, so the strength of the absorption near the edge is uncertain. Where that absorption is strong, the index is uncertain too, even at long wavelengths. In a magnet one shift for all transitions is crude, and those within an ion's own shell, which colour many such crystals, are missing.", "The remaining notes are on the crystal's structure and ground state.", "Another structure of this formula, one from Alexandria in space group P-1, which starts out like the crystal and relaxes to a lower minimum, lies 6 meV per atom below the crystal.", "The magnetic order is undecided, since the lowest states are too close to rank with confidence."]}, "run_times": {"this_property": ["HSE06 single point with band energies (16 atoms, 40 k-points, bands at 3 k-points, spin-polarised): 20 s on 16 vCPUs (AMD EPYC).", "r²SCAN+U single point with independent-particle optics (16 atoms, 288 k-points, 122 bands, k·p interpolation between the k-points, spin-polarised): 1.7 min on 16 vCPUs (Intel Xeon).", "r²SCAN+U single point with independent-particle optics (16 atoms, 288 k-points, 1 k-point for the optics, 39 empty bands, spin-polarised): 41 s on 16 vCPUs (Intel Xeon).", "Together these used 43 vCPU-minutes."]}}